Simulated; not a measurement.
{"formula": "InMo6S8", "space_group": "R-3", "property": "plasma frequency and Fermi velocity", "method": {"name": "r²SCAN", "program": "The DFT code and BoltzTraP2 26.3.1", "known_error": "In our tests on 28 metals, its plasma frequencies missed the measured ones by 13% in the median and were mostly too high, most of all in the magnets Fe and FeSn, at 1.7 and 2.6 times the measured."}, "notes": ["BoltzTraP2 interpolated the bands from 148 irreducible k-points. The sums over the Fermi surface are at 300 K, without spin–orbit coupling. The plasma frequency is Drude's, unscreened. All electrons are taken to have one mean free path λ, which isn't calculated. Correlations that make electrons heavier are left out."], "structure": {"cell": {"a": 9.405, "c": 10.905}, "sites": [["In", "3a", 0, 0, 0], ["Mo", "18f", 0.0159, 0.1726, 0.399], ["S", "6c", 0, 0, 0.2317], ["S", "18f", 0.0117, 0.3848, 0.2558]], "relaxed_in": "r²SCAN", "starting_structure": "a calculated one from the Materials Project"}, "values": {"plasma_frequency_eV": 1.62, "rms_fermi_velocity_1e5_m_per_s": 2.03, "resistivity_times_mean_free_path_1e-16_ohm_m2": 40.9, "lowest_plasma_frequency_eV": 1.44, "highest_plasma_frequency_eV": 1.95, "resistivity_times_mean_free_path_along_best_axis_1e-16_ohm_m2": 28.6, "resistivity_times_mean_free_path_along_worst_axis_1e-16_ohm_m2": 52.2}, "ground_state": {"method": "r²SCAN", "program": "dft", "energy_above_hull_meV_per_atom": 13, "magnetic_order": "none"}, "notes_on_the_results": {"notes": ["The plasma frequency is 1.44 eV in the ab plane and 1.95 along c, with a root mean square of 1.62.", "The resistivity times λ is 52.2 × 10⁻¹⁶ Ω m² in the ab plane and 28.6 along c, with a harmonic mean of 40.9."]}, "run_times": {"this_property": ["r²SCAN single point with band energies, 3 runs (15 atoms, 196 k-points): from 8 s (bands at 46 k-points) to 20 s (bands at 320 k-points) on 16 vCPUs (AMD EPYC), summing to 40 s.", "BoltzTraP2, band interpolation and Boltzmann transport, 2 runs (15 atoms, 5 bands): 3 s (46 irreducible k-points) and 4 s (148 irreducible k-points) on 4 vCPUs (AMD EPYC).", "Together these used 11 vCPU-minutes."]}}